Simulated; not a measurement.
{"formula": "LiTl2TiCl6", "space_group": "C2/m", "property": "magnetic ground state among collinear orders", "method": {"name": "r²SCAN+U+rVV10 (U = 1.4 eV on Ti)", "program": "dft", "known_error": "On oxides and halides with a U in our tests, it told rightly whether a magnet has a net moment or is an antiferromagnet in 158 of 184, missed measured ordered moments by 0.3 μB on average, and gave an order to 10 of 11 that really have none. Its competing phases and elements may have used any of our builds. Put on one zero, their energies agreed within 0.13 meV per atom in nine of ten, but about one magnetic run in fifty ended in another state."}, "notes": ["The moments are spins alone, and a site's is that within a sphere whose radius is about 0.4 of its atom's shortest bond.", "The values with spin–orbit coupling rest on a further run, with no atom moved and the spins started along c. All the others leave it out.", "In our tests on five chlorides and bromides, the gap in r²SCAN with a U was up to 1.5 eV too narrow.", "A U can give moments to a compound with one d electron that really has none, as it does the metal SrVO₃, and VO₂, whose ions really pair.", "With a U, an order of the d orbitals can distort a crystal far more than it really does."], "caution": "Some of these results are doubtful; see the notes after them.", "structure": {"cell": {"a": 11.971, "b": 6.868, "c": 5.923, "beta": 92.09}, "sites": [["Li", "2a", 0, 0, 0], ["Tl", "4i", 0.3332, 0, 0.7258], ["Ti", "2c", 0, 0, 0.5], ["Cl", "4i", 0.1647, 0, 0.2697], ["Cl", "8j", 0.0822, 0.248, 0.743]], "relaxed_in": "r²SCAN+U+rVV10 (U = 1.4 eV on Ti)", "starting_structure": "a calculated one, made by putting other elements into a structure from the Materials Project or the Crystallography Open Database and relaxing it with the learned potential PET-OMat"}, "values": {"magnetic_order": "antiferromagnetic", "kind_of_order_is_decided_in_this_method": true, "net_moment_μB_per_formula_unit": 0.0, "site_moments_μB": {"Ti": [0.82, -0.82]}, "with_spin_orbit": {"sizes_of_spin_moments_μB": {"Ti": 0.82}}, "without_it_on_the_same_k_points": {"sizes_of_spin_moments_μB": {"Ti": 0.82}}, "list_of_orders": [{"order": "the ground state's order (spins opposed in all of the Ti–Ti pairs at 5.92 Å, none at 6.87 Å and all at 6.90 Å)", "energy_meV_per_magnetic_atom": -1.1}, {"order": "spins opposed in all of the Ti–Ti pairs at 5.92 Å, all at 6.87 Å and half at 6.90 Å", "energy_meV_per_magnetic_atom": -0.9}, {"order": "spins opposed in none of the Ti–Ti pairs at 5.92 Å, none at 6.87 Å and all at 6.90 Å", "energy_meV_per_magnetic_atom": -0.7}, {"order": "spins opposed in none of the Ti–Ti pairs at 5.92 Å, all at 6.87 Å and half at 6.90 Å", "energy_meV_per_magnetic_atom": -0.5}, {"order": "parallel spins", "energy_meV_per_magnetic_atom": 0}]}, "ground_state": {"method": "r²SCAN+U+rVV10", "program": "dft", "energy_above_hull_meV_per_atom": 0}, "notes_on_the_results": {"notes": ["By their coarse meshes of k-points, the list's energies can be several meV off.", "The crystal's relaxation began in space group P-3m1 with 10 atoms in the primitive cell, and didn't keep that symmetry.", "Spins are opposed in all of the Ti–Ti pairs at 5.92 Å and in none at 6.87 Å.", "This is the lowest state found from seven collinear starts. The list's distances and energies, per Ti, are from rougher runs with fewer k-points, on the structure relaxed from parallel spins. With the full k-points, and relaxed only where that promised a gain, this state lies 1.1 meV per Ti below parallel spins. Relaxing this order promised next to no gain, so its structure is the one to which the parallel start relaxed. The list leaves out further states, from −0.4 up.", "The electrons with a U may settle in several states, and this is the lowest that a search found in this cell. The orbitals with a U have less symmetry than the starting structure, and the atoms were free to follow."]}}